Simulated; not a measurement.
{"formula": "Pd3Zn2Si", "space_group": "Cmmm", "property": "orbital make-up of the electronic states", "method": {"name": "r²SCAN, with Löwdin's projections of the states", "program": "our DFT code", "known_error": "In our tests on 61 crystals, our DFT code and VASP agreed within 0.05 eV on a centre and 1 point on a share nine times in ten, but another choice of orbitals often changes a share by 10 to 60% of itself, and typically moves a centre by 0.1 eV, or by 0.3 for an early metal's d and 0.7 for a metal's p."}, "notes": ["Our DFT code projects the states on free atoms' orbitals, made orthogonal by Löwdin's method, and our own script averages over energy, so counts and shares are approximate.", "A shell's centre is the mean energy of the middle 80% of its filled states, over all its element's atoms, and its marks are the means around their 10% and 90% points. Its count includes its share of the bonds, so a formally empty shell has one too.", "In our tests against measurement (in arXiv:1505.05245 and arXiv:2007.11150), r²SCAN put the d states of Zn and Cd 1.6 to 3.2 eV too high.", "Energies are from the Fermi level, and states are counted down to −12 eV, or −17 for Zn 3d and Si 3p. A shell may have gaps between its marks, so its centre is a mean and needn't be a level. Weight in a distant band can pull a mark far out, and the centre too.", "Densities of states are of both spins, and are converged to about 5%, except beside narrow peaks and in dips. Those at the Fermi level are averaged over about 0.1 eV, so beside a steep edge they take in its tail."], "caution": "Some of these results are doubtful; see the notes after them.", "structure": {"cell": {"a": 4.201, "b": 12.637, "c": 6.274}, "sites": [["Pd", "4k", 0, 0, 0.2563], ["Pd", "8n", 0, 0.3267, 0.2724], ["Zn", "2b", 0.5, 0, 0], ["Zn", "2c", 0.5, 0, 0.5], ["Zn", "4i", 0, 0.1665, 0], ["Si", "4j", 0, 0.1587, 0.5]], "relaxed_in": "r²SCAN", "starting_structure": "a calculated one from the Alexandria database"}, "values": {"filled_shells": {"Pd 4d": {"electrons_per_atom": 9.4, "centre_eV": -3.83, "lower_mark_eV": -6.2, "upper_mark_eV": -2.1}, "Zn 3d": {"electrons_per_atom": 10.0, "centre_eV": -7.7, "lower_mark_eV": -8.0, "upper_mark_eV": -6.8}, "Si 3p": {"electrons_per_atom": 3.0, "centre_eV": -4.73, "lower_mark_eV": -8.0, "upper_mark_eV": -0.7}}, "states_at_the_fermi_level_per_eV_per_atom": 0.34, "mean_states_per_eV_per_atom_in_ranges_from_the_fermi_level": {"−1.5 to 0 eV": 0.34, "−0.3 to 0 eV": 0.36, "0 to 0.3 eV": 0.33, "0 to 1.5 eV": 0.29}, "shares_at_the_fermi_level_percent": {"Pd 4d": 33, "Si 3p": 19, "Zn 3d": 1, "the rest": 47}, "states_at_the_fermi_level_per_eV_per_atom_of_its_element": {"Pd 4d": 0.23, "Zn 3d": 0.007, "Si 3p": 0.39}}, "ground_state": {"method": "r²SCAN", "program": "our DFT code", "energy_above_hull_meV_per_atom": 50, "magnetic_order": "none"}, "repeats": [{"of": "the analysis of the shells", "report": ["Our own script projected VASP's r²SCAN states of our DFT code's structure on free atoms' orbitals, made orthogonal by Löwdin's method, so counts and shares are approximate.", "Filled states per atom, of the shells that this analysis covers, with their centre, and in brackets their mean energies around the 10% and the 90% mark: Pd 4d, 9.4 electrons at −3.82 eV (−6.21 to −2.13); Zn 3d, 10.0 electrons at −7.71 eV (−8.06 to −6.88); Si 3p, 3.0 electrons at −4.74 eV (−7.96 to −0.71).", "Energies are from the Fermi level, and states are counted down to −12 eV, or −17 for Zn 3d and Si 3p. A shell may have gaps between its marks, and a little weight in a distant band can pull either one far out."]}, {"of": "the analysis of the Fermi level", "report": ["Our own script projected VASP's r²SCAN states of our DFT code's structure on free atoms' orbitals, made orthogonal by Löwdin's method, so counts and shares are approximate.", "States at the Fermi level, per eV and per atom of each element: Pd 4d 0.211, Zn 3d 0.006 and Si 3p 0.358. So the states there are 34% Pd 4d, 1% Zn 3d, 19% Si 3p and 47% in other orbitals.", "All the states, of both spins, per eV and atom: 0.315 at the Fermi level. Below it they average 0.364 over 0.3 eV and 0.337 over 1.5 eV, and above it 0.331 and 0.285.", "Within 1.5 eV of the Fermi level, and averaged over about 0.1 eV, that density is highest (0.43) at −0.45 eV. It is lowest (0.16) at the lower end of that range."]}], "notes_on_the_results": {"notes": ["Within 1.5 eV of the Fermi level the density of states, per eV and atom and averaged over about 0.1 eV, is highest (0.43) at −0.45 eV. Within 1.5 eV of the Fermi level it is lowest (0.16) at the lower end of that range.", "The rest of the states lies in shells that aren't named, such as most elements' outer s, or in no orbital, as between the atoms. At the Fermi level it is so large that the named shells are a poor description. Most metals' empty p shells aren't projected on, so their neighbours' counts and shares take in part of that weight."]}, "run_times": {"this_property": ["Our DFT code, r²SCAN single point with density of states (12 atoms, 486 k-points, 3,179-point k-mesh for the density of states): 46 s on 16 vCPUs (AMD EPYC)."]}}